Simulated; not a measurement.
{"formula": "CsLaHgI6", "space_group": "C2", "property": "Bader charges", "method": {"name": "r²SCAN+rVV10, with Bader's analysis of the density", "program": "our DFT code", "known_error": "In our tests on over 100 crystals, our DFT code's and VASP's mean charges of an element differed by 0.01 e in the median, and by about 0.3 e at most, in perchlorates, where our DFT code's match a calculation with all the electrons."}, "notes": ["Sites are numbered by element in the order of the structure's list, and are given only where an element's atoms differ by 0.05 e or more.", "A Bader charge is not an oxidation state: in a salt it's usually smaller, and in an alloy it also counts how the atoms share the space.", "Our own script averages the atoms' charges, and gives any maximum of the density on a bond between two like atoms of a non-metal or metalloid to those atoms.", "The values leave out spin–orbit coupling.", "The remaining notes are on the crystal's structure and ground state.", "The gap of a halide in r²SCAN+rVV10 is typically 25 to 35% too narrow, by our tests.", "With spin–orbit coupling a gap in r²SCAN+rVV10 is usually too narrow, so it needn't be nearer the real one than the gap without."], "values": {"mean_charges_e": {"Cs": 0.85, "La": 1.88, "Hg": 0.49, "I": -0.54}, "charges_of_unlike_sites_e": {"I1": -0.56, "I2": -0.39, "I3": -0.66}, "mean_basin_volumes_Å3": {"Cs": 42.7, "La": 23.6, "Hg": 25.6, "I": 54.8}}, "structure": {"cell": {"a": 7.747, "b": 14.532, "c": 8.071, "beta": 97.78}, "sites": [["Cs", "2a", 0, 0, 0], ["La", "2b", 0, 0.3334, 0.5], ["Hg", "2b", 0, 0.637, 0.5], ["I", "4c", 0.158, 0.4935, 0.2996], ["I", "4c", 0.2178, 0.1945, 0.2841], ["I", "4c", 0.2184, 0.7869, 0.2045]], "relaxed_in": "r²SCAN+rVV10", "starting_structure": "a calculated one from the Alexandria database"}, "ground_state": {"method": "r²SCAN+rVV10", "program": "our DFT code", "energy_above_hull_meV_per_atom": 86, "magnetic_order": "none"}, "notes_on_the_results": {"notes": ["The basins leave out 7% of the cell, where the density is under 0.001 electrons per bohr³."]}, "run_times": {"this_property": ["Our DFT code, r²SCAN+rVV10 single point with Bader charges (9 atoms, 90 k-points): 47 s on 4 vCPUs (AMD EPYC)."]}}